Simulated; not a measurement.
{"material": "Rh(001) on HfO₂(210) (polar orthorhombic hafnia structure)", "family": "metal films on oxides and halides", "design": {"metal": "Rh(001)", "substrate": "o-HfO2(210)"}, "interface": "Rh(001) on HfO₂(210) (polar orthorhombic hafnia structure)", "metal_structure": "fcc", "model": "A clean film on a clean face, at 0 K. It is strained to a common cell with at least six of its atoms to a layer, and never to a smaller one or a multiple of that, even where the two lattices match, so it usually meets the face at many different sites. The work of adhesion is the work to part them, or twice the metal's surface energy if that is less. The contact angle follows from it by the Young–Dupré equation.", "method": "r²SCAN+rVV10 with PAW at 450 eV, in the DFT code. The learned potential PET-MAD searched for the face's reconstruction and the film's placing, and DFT relaxed the lowest that it found, with the ceramic's lower half held and the film's outer layers rigid. There is no dipole correction. Each material's crystal and surface energy, and an insulator's band edges, were calculated once beforehand, and aren't among this design's timed runs.", "check_against_measurements": {"summary": "The work of adhesion was compared with published wetting, mostly read at second hand (Harding 1970, Ogino 1973, Li 1992, Gladkikh 2015, and others). Nearly all is of liquid drops, whose works were divided by 0.78, the median ratio of the liquids' measured tensions to the calculated surface energies. On 46 pairs, changes were 0.73 J/m² off, against 0.84 for predicting none, but changes of substrate alone were no better than predicting none, and Fe, Co and Ni on silica came out about 1 J/m² too low. So the least change is supported only for a change of metal. A single contact angle, fitted to all pairs, does better, at 0.60. Pairs that reacted in the laboratory were left out, though some are allowed here, such as Ti on MgO. The angle was not scored, and the height and the barrier are unchecked. Three pairs that were found later, on Y₂O₃ and BaTiO₃, were missed by 0.4 to 0.6 J/m², and leave those figures nearly as they are. Only 16 of the listed crystals were compared, so the rest are unchecked, as are films of Sb, Bi and compounds.", "properties": {"work of adhesion": {"bar": "missed, with an error in a change of 0.73 J/m² where at most 0.45 was allowed, and 73% of signs right where 80% were needed", "least_change_taken_as_resolved": "0.8 J/m²"}}, "failed": {"a work of adhesion's change between two substrates": "an error in a change of 0.68 J/m², against a bar of 0.45 and 0.60 for predicting no change"}}, "work_of_adhesion_J_per_m2": 1.78, "work_to_part_J_per_m2": 1.78, "work_to_part_before_sides_relax_J_per_m2": 2.41, "work_to_part_by_PET_MAD_J_per_m2": 1.15, "given_back_as_sides_relax_J_per_m2": {"film": 0.11, "ceramic": 0.53}, "contact_angle_degrees": 115, "metal_surface_energy_J_per_m2": 3.08, "ceramic_surface_energy_mean_of_both_faces_J_per_m2": 1.91, "first_layer_above_highest_ceramic_atom_angstrom": 1.67, "first_layer_to_nearest_ceramic_atom": {"Rh–O": {"least_angstrom": 2.0, "mean_angstrom": 2.42, "film_atoms": 8, "film_atoms_near_the_least": 4, "near_means_within_angstrom": 0.35}, "Rh–Hf": {"least_angstrom": 2.73, "mean_angstrom": 2.91, "film_atoms": 8, "film_atoms_near_the_least": 7, "near_means_within_angstrom": 0.35}}, "in_the_top_angstrom_of_a_cell_of_the_bare_face": "4 O and 2 Hf", "area_angstrom2": 57.1, "film_principal_strains": [0.0562, -0.0583], "angle_as_laid_between_film_shortest_in_plane_bond_and_face_shortest_repeat_degrees": 0.0, "k_mesh": [5, 2, 1], "electron_barrier_with_HSE06_edges_eV": 2.84, "ceramic_HSE06_gap_on_its_mesh_eV": 6.14, "barrier_range_over_the_middle_atoms_eV": 0.96, "barrier_definition": "The bulk's HSE06 conduction edge, lined up on the electrostatic potential at the slab's middle atoms, less the slab's r²SCAN+rVV10 Fermi level. The range is the span of those atoms' line-ups. That span is between single sites of a thin, relaxed slab, and isn't the mean's error. In 173 test designs the innermost atoms alone moved the mean by at most about 0.25 eV.", "bulk_HSE06_and_r2SCAN_edges_seconds_on_16_CPUs": 103, "crystals": ["HfO₂ is indexed in Pca21, with a = 5.230 Å, b = 5.018 Å, c = 5.045 Å, as DFT relaxed it. It started from the Materials Project's entry mp-685097, which PET-MAD relaxed first."], "structure_relaxed_by_PET_MAD": {"cell_angstrom": [[0.0, 5.045, 0.0], [-11.317, 0.0, 0.0], [0.0, 0.0, 27.264]], "elements": ["O", "Hf", "Hf", "O", "O", "O", "O", "O", "O", "Hf", "Hf", "O", "O", "Hf", "Hf", "O", "O", "O", "O", "O", "O", "Hf", "Hf", "O", "O", "Hf", "Hf", "O", "O", "O", "O", "O", "O", "Hf", "Hf", "O", "O", "Hf", "Hf", "O", "O", "O", "O", "O", "O", "Hf", "Hf", "O", "Rh", "Rh", "Rh", "Rh", "Rh", "Rh", "Rh", "Rh", "Rh", "Rh", "Rh", "Rh", "Rh", "Rh", "Rh", "Rh", "Rh", "Rh", "Rh", "Rh", "Rh", "Rh", "Rh", "Rh", "Rh", "Rh", "Rh", "Rh", "Rh", "Rh", "Rh", "Rh"], "positions_angstrom": [[-1.118, 0.884, 5.508], [-11.105, 2.067, 6.302], [-5.376, 0.134, 6.146], [-6.917, 1.157, 5.5], [-3.79, 1.349, 6.277], [-3.675, 3.916, 6.505], [-9.489, 0.938, 6.467], [-9.478, 3.449, 6.583], [-6.132, 3.438, 6.861], [-7.842, 2.287, 6.874], [-2.191, 0.112, 7.008], [-0.951, 3.43, 7.223], [-5.636, 0.897, 7.959], [-4.301, 2.605, 7.928], [-9.731, 4.888, 8.193], [-0.27, 0.979, 8.012], [-8.145, 1.214, 8.583], [-8.065, 3.75, 8.79], [-2.804, 1.268, 8.686], [-2.764, 3.77, 8.994], [-10.512, 3.242, 9.258], [-1.077, 2.526, 9.221], [-6.578, 0.004, 9.523], [-5.469, 3.215, 9.529], [-9.966, 0.693, 10.246], [-8.836, 2.47, 10.29], [-2.967, 0.036, 10.559], [-4.856, 0.756, 10.559], [-1.286, 1.259, 10.826], [-1.229, 3.792, 11.116], [-7.301, 1.23, 11.059], [-7.241, 3.749, 11.259], [-3.741, 3.495, 11.785], [-5.571, 2.463, 11.587], [-11.008, -0.015, 11.856], [-9.857, 3.261, 11.862], [-3.055, 0.866, 12.58], [-1.85, 2.554, 12.688], [-7.426, 4.934, 12.898], [-9.264, 0.77, 12.924], [-5.81, 1.071, 13.215], [-5.826, 3.593, 13.368], [-0.399, 1.278, 13.267], [-0.313, 3.768, 13.667], [-8.355, 3.532, 14.077], [-10.045, 2.458, 13.782], [-4.25, 4.76, 13.691], [-2.976, 3.225, 14.217], [-17.495, 6.203, 16.041], [-14.652, 6.207, 16.082], [-11.747, 6.259, 16.107], [-20.238, 6.225, 16.148], [-17.03, 8.723, 16.031], [-14.217, 8.726, 16.147], [-11.36, 8.798, 15.917], [-19.809, 8.771, 16.057], [-18.719, 7.471, 18.0], [-15.887, 7.478, 18.001], [-12.992, 7.498, 18.025], [-10.239, 7.506, 17.951], [-18.64, 4.954, 18.007], [-15.854, 4.959, 17.968], [-13.059, 4.985, 17.997], [-10.243, 4.974, 17.968], [-17.277, 6.232, 19.87], [-14.448, 6.232, 19.87], [-11.618, 6.232, 19.87], [-20.106, 6.232, 19.87], [-17.277, 8.754, 19.87], [-14.448, 8.754, 19.87], [-11.618, 8.754, 19.87], [-20.106, 8.754, 19.87], [-18.692, 7.493, 21.764], [-15.862, 7.493, 21.764], [-13.033, 7.493, 21.764], [-10.204, 7.493, 21.764], [-18.692, 4.971, 21.764], [-15.862, 4.971, 21.764], [-13.033, 4.971, 21.764], [-10.204, 4.971, 21.764]]}, "structure_relaxed_by_DFT": {"cell_angstrom": [[0.0, 5.045, 0.0], [-11.317, 0.0, 0.0], [0.0, 0.0, 27.264]], "elements": ["O", "Hf", "Hf", "O", "O", "O", "O", "O", "O", "Hf", "Hf", "O", "O", "Hf", "Hf", "O", "O", "O", "O", "O", "O", "Hf", "Hf", "O", "O", "Hf", "Hf", "O", "O", "O", "O", "O", "O", "Hf", "Hf", "O", "O", "Hf", "Hf", "O", "O", "O", "O", "O", "O", "Hf", "Hf", "O", "Rh", "Rh", "Rh", "Rh", "Rh", "Rh", "Rh", "Rh", "Rh", "Rh", "Rh", "Rh", "Rh", "Rh", "Rh", "Rh", "Rh", "Rh", "Rh", "Rh", "Rh", "Rh", "Rh", "Rh", "Rh", "Rh", "Rh", "Rh", "Rh", "Rh", "Rh", "Rh"], "positions_angstrom": [[-1.118, 0.884, 5.508], [-11.105, 2.067, 6.302], [-5.376, 0.134, 6.146], [-6.917, 1.157, 5.5], [-3.79, 1.349, 6.277], [-3.675, 3.916, 6.505], [-9.489, 0.938, 6.467], [-9.478, 3.449, 6.583], [-6.132, 3.438, 6.861], [-7.842, 2.287, 6.874], [-2.191, 0.112, 7.008], [-0.951, 3.43, 7.223], [-5.636, 0.897, 7.959], [-4.301, 2.605, 7.928], [-9.731, 4.888, 8.193], [-0.27, 0.979, 8.012], [-8.145, 1.214, 8.583], [-8.065, 3.75, 8.79], [-2.804, 1.268, 8.686], [-2.764, 3.77, 8.994], [-10.512, 3.242, 9.258], [-1.077, 2.526, 9.221], [-6.578, 0.004, 9.523], [-5.469, 3.215, 9.529], [-9.966, 0.688, 10.215], [-8.838, 2.47, 10.296], [-2.963, 0.02, 10.561], [-4.854, 0.738, 10.567], [-1.28, 1.251, 10.817], [-1.228, 3.775, 11.086], [-7.286, 1.247, 11.056], [-7.245, 3.771, 11.259], [-3.723, 3.433, 11.765], [-5.574, 2.474, 11.587], [-11.002, -0.028, 11.83], [-9.901, 3.246, 11.821], [-2.987, 0.757, 12.56], [-1.848, 2.502, 12.655], [-7.41, 4.976, 12.902], [-9.26, 0.788, 12.83], [-5.728, 1.067, 13.205], [-5.836, 3.587, 13.374], [-0.395, 1.245, 13.26], [-0.352, 3.746, 13.627], [-8.384, 3.561, 13.965], [-10.039, 2.44, 13.768], [-4.212, 4.707, 13.694], [-3.081, 2.94, 14.224], [-17.261, 6.343, 15.811], [-14.472, 6.4, 15.834], [-11.509, 6.331, 15.899], [-20.052, 6.324, 16.016], [-17.243, 8.861, 15.886], [-14.335, 8.944, 16.007], [-11.614, 8.882, 15.795], [-19.96, 8.872, 15.934], [-18.637, 7.595, 17.807], [-15.84, 7.622, 17.786], [-12.878, 7.62, 17.787], [-10.167, 7.603, 17.76], [-18.528, 5.076, 17.79], [-15.797, 5.112, 17.752], [-13.008, 5.11, 17.79], [-10.178, 5.075, 17.773], [-17.209, 6.353, 19.676], [-14.38, 6.353, 19.676], [-11.55, 6.353, 19.676], [-20.038, 6.353, 19.676], [-17.209, 8.876, 19.676], [-14.38, 8.876, 19.676], [-11.55, 8.876, 19.676], [-20.038, 8.876, 19.676], [-18.624, 7.614, 21.57], [-15.794, 7.614, 21.57], [-12.965, 7.614, 21.57], [-10.136, 7.614, 21.57], [-18.624, 5.092, 21.57], [-15.794, 5.092, 21.57], [-12.965, 5.092, 21.57], [-10.136, 5.092, 21.57]]}, "run_times": ["search of a film's placings with PET-MAD (80 atoms): 114 s on 16 vCPUs (AMD EPYC).", "r²SCAN+rVV10 relaxation of a slab, 5 runs (32 to 80 atoms): 27 to 432 s each on 16 vCPUs (AMD EPYC, Intel Xeon).", "r²SCAN+rVV10 levels of a slab (80 atoms): 137 s on 16 vCPUs (Intel Xeon)."]}